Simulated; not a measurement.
{"formula": "RbScGeS3", "space_group": "P2_1/m", "property": "relaxed structure and formation energy", "method": {"name": "r²SCAN+rVV10", "program": "dft"}, "notes": ["A learned potential took the relaxation's first steps, and DFT finished it. No distortion of lower symmetry was looked for, except any that an order of spins or orbitals brings, so the crystal may be unstable against one.", "The hull is built from a list of measured and predicted phases of these elements, in the same method. Most of those were relaxed by a learned potential and then loosely by DFT, which in a few left the potential's cell as it was.", "In our tests the cohesive energies of 22 transition metals missed by 0.4 eV per atom on average, and a compound carries its elements' errors in proportion.", "A label such as S1 counts that element's sites, in the structure's order.", "The formation energy is relative to bcc Rb, hcp Sc (ferromagnetic in r²SCAN+rVV10, unlike the real metal; the moments lower that metal by about 40 meV per Sc atom), diamond Ge and orthorhombic S₈.", "Our list of phases has no other structure of this formula, so none was compared.", "The gap in r²SCAN+rVV10 is typically 20 to 30% too narrow, by our tests."], "values": {"formation_energy_eV_per_atom": -1.474, "energy_above_hull_meV_per_atom": 27, "cohesive_energy_eV_per_atom": 4.53, "band_gap_eV": 1.41, "gap_is_direct": false, "least_direct_gap_eV": 1.46, "density_g_per_cm3": 3.27, "volume_Å3_per_atom": 25.32, "magnetic_order": "none", "dimensions_of_bonding": 3, "is_polar": false, "nearest_neighbours_Å": {"Ge–S": 2.3, "Sc–S": 2.53, "Rb–S": 3.29}, "neighbours": {"Rb": "7 S at 3.29 to 3.64 Å and 1 Ge at 3.42 Å", "Sc": "6 S (1 at 2.53, 2 at 2.56 and 3 at 2.63 Å) [ScS₆ octahedron, angles 86 to 94°]", "Ge": "3 S (1 at 2.30 and 2 at 2.47 Å) and 2 Ge at 2.85 Å [GeS₃, with angles of 98 and 99°]", "S1": "1 Ge at 2.30 Å, 2 Sc at 2.63 Å and 2 Rb at 3.40 Å", "S2": "3 Sc (1 at 2.53 and 2 at 2.56 Å) and 2 Rb at 3.29 Å", "S3": "2 Ge at 2.47 Å, 1 Sc at 2.63 Å and 3 Rb (1 at 3.39 and 2 at 3.64 Å)"}, "shortest_distances_of_other_pairs_Å": {"Sc–Ge": 3.47, "Sc–Sc": 3.62, "Rb–Rb": 3.75, "Rb–Sc": 3.98}, "lowest_mixture_of_other_formulas": [{"formula": "RbSc3S5", "space_group": "Pnma", "share_of_atoms": 0.5, "formation_energy_eV_per_atom": -2.165, "structure_is_by_analogy": true}, {"formula": "Rb2Ge2S5", "space_group": "C2/c", "share_of_atoms": 0.25, "formation_energy_eV_per_atom": -0.922, "structure_is_from": "the Materials Project"}, {"formula": "Rb2GeS3", "space_group": "C2/m", "share_of_atoms": 0.167, "formation_energy_eV_per_atom": -1.125, "structure_is_from": "the Materials Project"}, {"formula": "Ge", "share_of_atoms": 0.083}], "energy_above_that_mixture_meV_per_atom": 27}, "structure": {"cell": {"a": 8.331, "b": 3.746, "c": 10.473, "beta": 111.63}, "sites": [["Rb", "2e", 0.2255, 0.25, 0.269], ["Sc", "2e", 0.6281, 0.25, 0.1514], ["Ge", "2e", 0.135, 0.25, 0.5617], ["S", "2e", 0.1336, 0.25, 0.7807], ["S", "2e", 0.5972, 0.25, 0.9018], ["S", "2e", 0.6626, 0.25, 0.4114]], "relaxed_in": "r²SCAN+rVV10", "before_relaxation": {"source": "a calculated one from the Open Quantum Materials Database", "space_group": "P2_1/m", "cell": {"a": 8.447, "b": 3.788, "c": 10.588, "beta": 111.36}, "sites": [["Rb", "2e", 0.2276, 0.25, 0.2671], ["Sc", "2e", 0.6297, 0.25, 0.149], ["Ge", "2e", 0.1369, 0.25, 0.566], ["S", "2e", 0.1351, 0.25, 0.7854], ["S", "2e", 0.5919, 0.25, 0.8999], ["S", "2e", 0.6636, 0.25, 0.4071]]}}, "notes_on_the_results": {"notes": ["Through its 6 S, Sc shares edges with 4 Sc and 2 Ge. Through its 3 S, Ge shares edges with 2 Sc, and corners with 2 Ge (Ge–S–Ge 99°). That count leaves out Rb.", "No moments survive from a start with parallel spins.", "The band gap is indirect, from a point near k = (0.48, 0.08, −0.49) to Γ. The least direct gap lies at Γ. Here k is in the reciprocal axes of the conventional cell."], "on_the_method": {"known_error": "On compounds with a large volume per atom in our tests, it missed measured formation enthalpies by 0.06 eV per atom and volumes by 1.7% on average. Its competing phases and elements may have used any of our builds. Put on one zero, their energies agreed within 0.13 meV per atom in nine of ten, but about one magnetic run in fifty ended in another state."}}, "run_times": {"relaxation_and_ground_state": ["The learned potential PET-MAD, first guess at the structure, which DFT may not use (12 atoms): 12 s on 4 vCPUs (Intel Xeon).", "r²SCAN+rVV10 single point (12 atoms, 36 k-points, spin-polarised): 23 s on 4 vCPUs (Intel Xeon).", "r²SCAN+rVV10 single point (12 atoms, 120 k-points): 3 s on 16 vCPUs (AMD EPYC).", "r²SCAN+rVV10 relaxation (12 atoms, 36 k-points, 7 steps): 18 s on 16 vCPUs (Intel Xeon).", "r²SCAN+rVV10 single point with band energies, 4 runs (12 atoms, 36 k-points): from 4 s (bands at 34 k-points) to 10 s (bands at 79 k-points) on 16 vCPUs, summing to 28 s.", "r²SCAN+rVV10 single point with band energies (12 atoms, 36 k-points, bands at 15 k-points): 22 s on 4 vCPUs (Intel Xeon).", "Together these used 17 vCPU-minutes."]}}